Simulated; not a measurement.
{"formula": "KCu(HSeO3)2Br", "space_group": "P2/c", "property": "magnetic ground state among collinear orders", "method": {"name": "r²SCAN", "program": "dft", "known_error": "On insulators without a U in our tests, it told rightly whether a magnet has a net moment or is an antiferromagnet in 124 of 135, missed measured ordered moments by 0.4 μB on average, and gave an order to 9 of 22 that really have none. Its competing phases and elements may have used any of our builds. Put on one zero, their energies agreed within 0.13 meV per atom in nine of ten, but about one magnetic run in fifty ended in another state."}, "notes": ["The moments are spins alone, and a site's is that within a sphere whose radius is about 0.4 of its atom's shortest bond.", "A label such as O2 counts that element's sites, in the structure's order."], "caution": "Some of these results are doubtful; see the notes after them.", "structure": {"cell": {"a": 6.284, "b": 6.051, "c": 10.498, "beta": 101.03}, "sites": [["K", "2e", 0, 0.1641, 0.25], ["Cu", "2f", 0.5, 0.4935, 0.25], ["H", "4g", 0.071, 0.3372, 0.594], ["Se", "4g", 0.2974, 0.3098, 0.98], ["Br", "2f", 0.5, 0.9565, 0.25], ["O", "4g", 0.0352, 0.2119, 0.9161], ["O", "4g", 0.2393, 0.4481, 0.1118], ["O", "4g", 0.3147, 0.4712, 0.3802]], "relaxed_in": "r²SCAN", "starting_structure": "a calculated one from the Open Quantum Materials Database"}, "values": {"magnetic_order": "antiferromagnetic", "kind_of_order_is_decided_in_this_method": true, "net_moment_μB_per_formula_unit": 0.0, "site_moments_μB": {"Cu": [0.68, -0.68], "O2": [0.05, -0.05], "O3": [0.07, -0.07]}, "list_of_orders": [{"order": "spins opposed in all of the Cu–Cu pairs at 5.25 Å, none at 6.05 Å and all at 6.28 Å", "energy_meV_per_magnetic_atom": -7.1}, {"order": "the ground state's order (spins opposed in all of the Cu–Cu pairs at 5.25 Å, none at 6.05 Å and none at 6.28 Å)", "energy_meV_per_magnetic_atom": -6.9}, {"order": "spins opposed in all of the Cu–Cu pairs at 5.25 Å, all at 6.05 Å and all at 6.28 Å", "energy_meV_per_magnetic_atom": -6.9}, {"order": "spins opposed in all of the Cu–Cu pairs at 5.25 Å, all at 6.05 Å and none at 6.28 Å", "energy_meV_per_magnetic_atom": -6.8}, {"order": "parallel spins", "energy_meV_per_magnetic_atom": 0}]}, "ground_state": {"method": "r²SCAN", "program": "dft", "energy_above_hull_meV_per_atom": 0}, "notes_on_the_results": {"notes": ["By their coarse meshes of k-points, the list's energies can be several meV off.", "Spins are opposed in all of the Cu–Cu pairs at 5.25 Å and in none at 6.05 Å. The spins form alternating (001) layers, 5.2 Å apart. The pairs that Br bridges at over 140° are Cu–Br–Cu at 6.05 Å (180°), all parallel.", "This is the lowest state found from 13 collinear starts. The list's distances and energies, per Cu, are from rougher runs with fewer k-points, on the structure relaxed from parallel spins. With the full k-points, and relaxed only where that promised a gain, this state lies 6.9 meV per Cu below parallel spins. Relaxing this order promised next to no gain, so its structure is the one to which the parallel start relaxed. The order that is lowest in the list has no final run to set against this one, so the pattern of the opposed spins is in doubt. The list leaves out further states, from −3.7 up.", "Without a U, the gap in r²SCAN of a compound with moments on an open d shell can be several times too narrow."]}}